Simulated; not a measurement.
{"material": "Cu₃Au(111) on Ga₂O₃(100) (β-gallia structure)", "family": "metal films on oxides and halides", "design": {"metal": "Cu3Au(111)", "substrate": "Ga2O3(100)"}, "interface": "Cu₃Au(111) on Ga₂O₃(100) (β-gallia structure)", "metal_structure": "L1₂", "model": "A clean film on a clean face, at 0 K. It is strained to a common cell with at least six of its atoms to a layer, and never to a smaller one or a multiple of that, even where the two lattices match, so it usually meets the face at many different sites. The work of adhesion is the work to part them, or twice the metal's surface energy if that is less. The contact angle follows from it by the Young–Dupré equation.", "method": "r²SCAN+rVV10 with PAW at 450 eV, in the DFT code. The learned potential PET-MAD searched for the face's reconstruction and the film's placing, and DFT relaxed the lowest that it found, with the ceramic's lower half held and the film's outer layers rigid. There is no dipole correction. Each material's crystal and surface energy, and an insulator's band edges, were calculated once beforehand, and aren't among this design's timed runs.", "check_against_measurements": {"summary": "The work of adhesion was compared with published wetting, mostly read at second hand (Harding 1970, Ogino 1973, Li 1992, Gladkikh 2015, and others). Nearly all is of liquid drops, whose works were divided by 0.78, the median ratio of the liquids' measured tensions to the calculated surface energies. On 46 pairs, changes were 0.73 J/m² off, against 0.84 for predicting none, but changes of substrate alone were no better than predicting none, and Fe, Co and Ni on silica came out about 1 J/m² too low. So the least change is supported only for a change of metal. A single contact angle, fitted to all pairs, does better, at 0.60. Pairs that reacted in the laboratory were left out, though some are allowed here, such as Ti on MgO. The angle was not scored, and the height and the barrier are unchecked. Three pairs that were found later, on Y₂O₃ and BaTiO₃, were missed by 0.4 to 0.6 J/m², and leave those figures nearly as they are. Only 16 of the listed crystals were compared, so the rest are unchecked, as are films of Sb, Bi and compounds.", "properties": {"work of adhesion": {"bar": "missed, with an error in a change of 0.73 J/m² where at most 0.45 was allowed, and 73% of signs right where 80% were needed", "least_change_taken_as_resolved": "0.8 J/m²"}}, "failed": {"a work of adhesion's change between two substrates": "an error in a change of 0.68 J/m², against a bar of 0.45 and 0.60 for predicting no change"}}, "warnings": ["To fit the cell, the film is strained by over 7% in one direction, far more than a thick film would hold. The work to part is that strained film's, while the metal's surface energy, which sets the contact angle and caps the work of adhesion, is the unstrained one.", "A barrier below about 1 eV may be no barrier at all, since r²SCAN's Fermi level stops near its own conduction edge, which lies up to 0.8 eV below HSE06's.", "The film is perfectly ordered, and none of its elements is let gather at a face. Its contact angle is only formal."], "work_of_adhesion_J_per_m2": 0.69, "work_to_part_J_per_m2": 0.69, "work_to_part_before_sides_relax_J_per_m2": 0.79, "work_to_part_by_PET_MAD_J_per_m2": 0.35, "given_back_as_sides_relax_J_per_m2": {"film": 0.03, "ceramic": 0.07}, "contact_angle_degrees": 125, "metal_surface_energy_J_per_m2": 1.63, "ceramic_surface_energy_mean_of_both_faces_J_per_m2": 0.88, "first_layer_above_highest_ceramic_atom_angstrom": 2.46, "first_layer_to_nearest_ceramic_atom": {"Au–O": {"least_angstrom": 2.65, "mean_angstrom": 2.88, "film_atoms": 6, "film_atoms_near_the_least": 4, "near_means_within_angstrom": 0.35}, "Au–Ga": {"least_angstrom": 2.68, "mean_angstrom": 3.19, "film_atoms": 6, "film_atoms_near_the_least": 3, "near_means_within_angstrom": 0.35}, "Cu–O": {"least_angstrom": 2.33, "mean_angstrom": 2.8, "film_atoms": 18, "film_atoms_near_the_least": 6, "near_means_within_angstrom": 0.35}, "Cu–Ga": {"least_angstrom": 2.9, "mean_angstrom": 3.28, "film_atoms": 18, "film_atoms_near_the_least": 10, "near_means_within_angstrom": 0.35}}, "in_the_top_angstrom_of_a_cell_of_the_bare_face": "2 O and 2 Ga", "area_angstrom2": 140.6, "film_principal_strains": [0.0603, -0.0762], "angle_as_laid_between_film_shortest_in_plane_bond_and_face_shortest_repeat_degrees": 20.9, "k_mesh": [3, 2, 1], "electron_barrier_with_HSE06_edges_eV": 0.78, "ceramic_HSE06_gap_on_its_mesh_eV": 4.26, "barrier_range_over_the_middle_atoms_eV": 0.55, "barrier_definition": "The bulk's HSE06 conduction edge, lined up on the electrostatic potential at the slab's middle atoms, less the slab's r²SCAN+rVV10 Fermi level. The range is the span of those atoms' line-ups. That span is between single sites of a thin, relaxed slab, and isn't the mean's error. In 173 test designs the innermost atoms alone moved the mean by at most about 0.25 eV.", "bulk_HSE06_and_r2SCAN_edges_seconds_on_16_CPUs": 66, "crystals": ["Ga₂O₃ is indexed in C2/m, with a = 12.210 Å, b = 3.032 Å, c = 5.794 Å, β = 103.8°, as DFT relaxed it.", "Cu₃Au is indexed in Pm-3m, with a = 3.716 Å, as DFT relaxed it. It started from the Crystallography Open Database's entry 9013496, which PET-MAD relaxed first."], "structure_relaxed_by_PET_MAD": {"cell_angstrom": [[-9.097, -5.794, 0.0], [6.065, -11.588, 0.0], [0.0, 0.0, 30.062]], "elements": ["O", "O", "O", "O", "O", "O", "O", "O", "O", "O", "O", "O", "O", "O", "O", "O", "Ga", "Ga", "Ga", "Ga", "Ga", "Ga", "Ga", "Ga", "Ga", "Ga", "Ga", "Ga", "Ga", "Ga", "Ga", "Ga", "O", "O", "O", "O", "O", "O", "O", "O", "O", "O", "O", "O", "O", "O", "O", "O", "Ga", "Ga", "Ga", "Ga", "Ga", "Ga", "Ga", "Ga", "Ga", "Ga", "Ga", "Ga", "Ga", "Ga", "Ga", "Ga", "O", "O", "O", "O", "O", "O", "O", "O", "O", "O", "O", "O", "O", "O", "O", "O", "O", "O", "O", "O", "O", "O", "O", "O", "O", "O", "O", "O", "O", "O", "O", "O", "Ga", "Ga", "Ga", "Ga", "Ga", "Ga", "Ga", "Ga", "Ga", "Ga", "Ga", "Ga", "Ga", "Ga", "Ga", "Ga", "O", "O", "O", "O", "O", "O", "O", "O", "O", "O", "O", "O", "O", "O", "O", "O", "Ga", "Ga", "Ga", "Ga", "Ga", "Ga", "Ga", "Ga", "Ga", "Ga", "Ga", "Ga", "Ga", "Ga", "Ga", "Ga", "O", "O", "O", "O", "O", "O", "O", "O", "O", "O", "O", "O", "O", "O", "O", "O", "Cu", "Cu", "Cu", "Cu", "Cu", "Cu", "Cu", "Cu", "Cu", "Cu", "Cu", "Cu", "Cu", "Cu", "Cu", "Cu", "Cu", "Cu", "Au", "Au", "Au", "Au", "Au", "Au", "Cu", "Cu", "Cu", "Cu", "Cu", "Cu", "Cu", "Cu", "Cu", "Cu", "Cu", "Cu", "Cu", "Cu", "Cu", "Cu", "Cu", "Cu", "Au", "Au", "Au", "Au", "Au", "Au", "Cu", "Cu", "Cu", "Cu", "Cu", "Cu", "Cu", "Cu", "Cu", "Cu", "Cu", "Cu", "Cu", "Cu", "Cu", "Cu", "Cu", "Cu", "Au", "Au", "Au", "Au", "Au", "Au", "Cu", "Cu", "Cu", "Cu", "Cu", "Cu", "Cu", "Cu", "Cu", "Cu", "Cu", "Cu", "Cu", "Cu", "Cu", "Cu", "Cu", "Cu", "Au", "Au", "Au", "Au", "Au", "Au"], "positions_angstrom": [[-0.001, -11.76, 5.5], [-3.034, -5.966, 5.5], [3.031, -11.76, 5.5], [-0.001, -5.966, 5.5], [-0.001, -0.172, 5.5], [-3.034, -11.76, 5.5], [3.031, -5.966, 5.5], [-6.066, -5.966, 5.5], [0.002, -14.27, 5.521], [-3.031, -8.475, 5.521], [-3.031, -2.681, 5.521], [0.002, -8.475, 5.521], [0.002, -2.681, 5.521], [-3.031, -14.27, 5.521], [3.034, -8.475, 5.521], [-6.063, -8.475, 5.521], [1.515, -13.012, 5.765], [-1.517, -7.218, 5.765], [-1.517, -1.424, 5.765], [1.515, -7.218, 5.765], [-7.582, -7.218, 5.765], [-1.517, -13.012, 5.765], [-4.549, -13.012, 5.765], [-4.549, -7.218, 5.765], [-6.063, -4.329, 6.404], [-3.031, -10.123, 6.404], [-3.031, -4.329, 6.404], [0.001, -10.123, 6.404], [0.001, -4.329, 6.404], [-3.031, -15.917, 6.404], [3.033, -10.123, 6.404], [-6.063, -10.123, 6.404], [-4.548, -4.338, 7.475], [-1.515, -10.132, 7.475], [-1.515, -4.338, 7.475], [1.517, -10.132, 7.475], [1.517, -4.338, 7.475], [-1.515, -15.926, 7.475], [4.549, -10.132, 7.475], [-4.548, -10.132, 7.475], [1.517, -12.98, 7.658], [-1.515, -7.186, 7.658], [-1.515, -1.391, 7.658], [1.517, -7.186, 7.658], [-7.58, -7.186, 7.658], [-1.515, -12.98, 7.658], [-4.548, -12.98, 7.658], [-4.548, -7.186, 7.658], [0.001, -13.016, 8.669], [-3.032, -7.222, 8.669], [3.033, -13.016, 8.669], [0.001, -7.222, 8.669], [0.001, -1.428, 8.669], [-3.032, -13.016, 8.669], [3.033, -7.222, 8.669], [-6.064, -7.222, 8.669], [-4.548, -4.239, 9.451], [-1.516, -10.033, 9.451], [-1.516, -4.239, 9.451], [1.516, -10.033, 9.451], [1.516, -4.239, 9.451], [-1.516, -15.827, 9.451], [4.548, -10.033, 9.451], [-4.548, -10.033, 9.451], [0.0, -14.619, 9.529], [-3.032, -8.825, 9.529], [-3.032, -3.031, 9.529], [0.0, -8.825, 9.529], [0.0, -3.031, 9.529], [-3.032, -14.619, 9.529], [3.032, -8.825, 9.529], [-6.064, -8.825, 9.529], [-6.064, -5.636, 9.618], [-3.032, -11.43, 9.618], [-3.032, -5.636, 9.618], [0.0, -11.43, 9.618], [0.0, -5.636, 9.618], [-3.032, -17.225, 9.618], [3.032, -11.43, 9.618], [-6.064, -11.43, 9.618], [-4.546, -4.464, 11.471], [-1.514, -10.26, 11.47], [-1.523, -4.46, 11.478], [1.521, -10.254, 11.48], [1.518, -4.464, 11.48], [-1.511, -16.057, 11.473], [4.536, -10.254, 11.488], [-4.554, -10.26, 11.48], [1.518, -12.837, 11.55], [-1.519, -7.037, 11.56], [-1.524, -1.247, 11.572], [1.519, -7.051, 11.567], [-7.576, -7.053, 11.571], [-1.512, -12.837, 11.552], [-4.558, -12.846, 11.582], [-4.551, -7.049, 11.56], [-0.0, -11.634, 11.62], [-3.039, -5.841, 11.619], [3.026, -11.628, 11.619], [0.001, -5.841, 11.616], [0.002, -0.052, 11.616], [-3.035, -11.642, 11.618], [3.029, -5.841, 11.622], [-6.063, -5.846, 11.621], [1.527, -14.45, 12.385], [-1.519, -8.657, 12.38], [-1.525, -2.862, 12.404], [1.536, -8.66, 12.415], [-7.574, -8.665, 12.418], [-1.514, -14.452, 12.384], [-4.572, -14.457, 12.435], [-4.56, -8.66, 12.409], [0.013, -14.47, 13.431], [-3.031, -8.679, 13.437], [-3.042, -2.891, 13.47], [-0.001, -8.705, 13.431], [-0.008, -2.916, 13.45], [-3.027, -14.483, 13.432], [3.019, -8.699, 13.523], [-6.063, -8.689, 13.482], [-6.047, -5.734, 13.611], [-3.016, -11.523, 13.594], [-3.05, -5.716, 13.609], [0.001, -11.533, 13.611], [-0.006, -5.749, 13.595], [-3.02, -17.344, 13.584], [3.005, -11.543, 13.615], [-6.075, -11.554, 13.612], [-4.55, -5.751, 14.667], [-1.515, -11.545, 14.646], [-1.523, -5.752, 14.615], [1.503, -11.547, 14.658], [1.504, -5.781, 14.638], [-7.574, -5.773, 14.626], [4.553, -11.554, 14.599], [-4.539, -11.562, 14.614], [-0.013, -14.458, 15.314], [-3.042, -8.652, 15.329], [-3.037, -2.849, 15.372], [-0.021, -8.653, 15.308], [0.006, -2.869, 15.344], [-3.021, -14.466, 15.324], [3.046, -8.664, 15.456], [-6.062, -8.688, 15.401], [1.49, -13.148, 15.659], [-1.525, -7.387, 15.504], [-1.506, -1.61, 15.492], [1.469, -7.4, 15.597], [-7.577, -7.391, 15.569], [-1.505, -13.192, 15.536], [-4.501, -13.17, 15.558], [-4.54, -7.378, 15.603], [-4.552, -4.112, 15.628], [-1.517, -9.915, 15.609], [-1.533, -4.176, 15.658], [1.452, -9.969, 15.68], [1.479, -4.162, 15.568], [-1.507, -15.73, 15.54], [4.586, -9.96, 15.559], [-4.518, -9.948, 15.56], [-0.508, -18.939, 18.087], [0.086, -23.758, 18.187], [0.535, -28.614, 18.165], [-4.836, -21.855, 17.856], [-4.539, -26.72, 17.99], [5.008, -25.727, 18.174], [-2.855, -17.986, 18.196], [-2.289, -22.779, 18.165], [-1.833, -27.642, 17.918], [-7.35, -20.957, 18.046], [2.24, -19.924, 18.17], [2.672, -24.75, 18.102], [-2.588, -20.357, 18.219], [-2.036, -25.161, 18.065], [-1.603, -30.103, 17.931], [1.998, -17.517, 18.151], [2.433, -22.316, 18.132], [2.931, -27.144, 18.161], [-0.562, -16.518, 18.108], [-0.05, -21.324, 18.088], [0.413, -26.178, 18.103], [-5.126, -19.428, 18.1], [-4.563, -24.273, 18.122], [4.995, -23.311, 18.096], [0.906, -16.392, 20.252], [1.39, -21.224, 20.273], [1.892, -26.052, 20.272], [-3.692, -19.296, 20.299], [-3.114, -24.121, 20.264], [-2.565, -28.941, 20.177], [-1.65, -15.438, 20.285], [-1.134, -20.267, 20.285], [-0.636, -25.09, 20.278], [-6.226, -18.339, 20.231], [-5.688, -23.159, 20.225], [3.923, -22.181, 20.236], [-1.395, -17.842, 20.268], [-0.876, -22.661, 20.279], [-0.413, -27.498, 20.247], [-5.963, -20.758, 20.193], [3.676, -19.772, 20.268], [4.171, -24.59, 20.278], [0.623, -13.982, 20.202], [1.105, -18.813, 20.252], [1.652, -23.639, 20.271], [-3.956, -16.881, 20.272], [-3.472, -21.717, 20.244], [-2.923, -26.543, 20.157], [-2.427, -16.737, 22.416], [-1.922, -21.565, 22.416], [-1.416, -26.394, 22.416], [-6.975, -19.634, 22.416], [2.627, -18.668, 22.416], [3.132, -23.497, 22.416], [0.1, -17.702, 22.416], [0.605, -22.531, 22.416], [1.111, -27.36, 22.416], [-4.448, -20.6, 22.416], [-3.943, -25.428, 22.416], [5.659, -24.462, 22.416], [-0.153, -15.288, 22.416], [0.353, -20.117, 22.416], [0.858, -24.945, 22.416], [-4.701, -18.185, 22.416], [-4.196, -23.014, 22.416], [-3.69, -27.842, 22.416], [-2.174, -19.151, 22.417], [-1.669, -23.98, 22.417], [-1.164, -28.808, 22.417], [-6.723, -22.048, 22.417], [2.88, -21.082, 22.417], [3.385, -25.911, 22.417], [-0.574, -18.99, 24.562], [-0.069, -23.819, 24.562], [0.437, -28.647, 24.562], [-5.122, -21.887, 24.562], [-4.617, -26.716, 24.562], [4.985, -25.75, 24.562], [-3.101, -18.024, 24.562], [-2.595, -22.853, 24.562], [-2.09, -27.681, 24.562], [-7.649, -20.922, 24.562], [1.953, -19.956, 24.562], [2.458, -24.784, 24.562], [-2.848, -20.439, 24.562], [-2.343, -25.267, 24.562], [-1.837, -30.096, 24.562], [1.7, -17.542, 24.562], [2.206, -22.37, 24.562], [2.711, -27.198, 24.562], [-0.827, -16.576, 24.562], [-0.321, -21.404, 24.562], [0.184, -26.233, 24.562], [-5.375, -19.473, 24.562], [-4.87, -24.301, 24.562], [4.732, -23.336, 24.562]]}, "structure_relaxed_by_DFT": {"cell_angstrom": [[-9.097, -5.794, 0.0], [6.065, -11.588, 0.0], [0.0, 0.0, 30.062]], "elements": ["O", "O", "O", "O", "O", "O", "O", "O", "O", "O", "O", "O", "O", "O", "O", "O", "Ga", "Ga", "Ga", "Ga", "Ga", "Ga", "Ga", "Ga", "Ga", "Ga", "Ga", "Ga", "Ga", "Ga", "Ga", "Ga", "O", "O", "O", "O", "O", "O", "O", "O", "O", "O", "O", "O", "O", "O", "O", "O", "Ga", "Ga", "Ga", "Ga", "Ga", "Ga", "Ga", "Ga", "Ga", "Ga", "Ga", "Ga", "Ga", "Ga", "Ga", "Ga", "O", "O", "O", "O", "O", "O", "O", "O", "O", "O", "O", "O", "O", "O", "O", "O", "O", "O", "O", "O", "O", "O", "O", "O", "O", "O", "O", "O", "O", "O", "O", "O", "Ga", "Ga", "Ga", "Ga", "Ga", "Ga", "Ga", "Ga", "Ga", "Ga", "Ga", "Ga", "Ga", "Ga", "Ga", "Ga", "O", "O", "O", "O", "O", "O", "O", "O", "O", "O", "O", "O", "O", "O", "O", "O", "Ga", "Ga", "Ga", "Ga", "Ga", "Ga", "Ga", "Ga", "Ga", "Ga", "Ga", "Ga", "Ga", "Ga", "Ga", "Ga", "O", "O", "O", "O", "O", "O", "O", "O", "O", "O", "O", "O", "O", "O", "O", "O", "Cu", "Cu", "Cu", "Cu", "Cu", "Cu", "Cu", "Cu", "Cu", "Cu", "Cu", "Cu", "Cu", "Cu", "Cu", "Cu", "Cu", "Cu", "Au", "Au", "Au", "Au", "Au", "Au", "Cu", "Cu", "Cu", "Cu", "Cu", "Cu", "Cu", "Cu", "Cu", "Cu", "Cu", "Cu", "Cu", "Cu", "Cu", "Cu", "Cu", "Cu", "Au", "Au", "Au", "Au", "Au", "Au", "Cu", "Cu", "Cu", "Cu", "Cu", "Cu", "Cu", "Cu", "Cu", "Cu", "Cu", "Cu", "Cu", "Cu", "Cu", "Cu", "Cu", "Cu", "Au", "Au", "Au", "Au", "Au", "Au", "Cu", "Cu", "Cu", "Cu", "Cu", "Cu", "Cu", "Cu", "Cu", "Cu", "Cu", "Cu", "Cu", "Cu", "Cu", "Cu", "Cu", "Cu", "Au", "Au", "Au", "Au", "Au", "Au"], "positions_angstrom": [[-0.001, -11.76, 5.5], [-3.034, -5.966, 5.5], [3.031, -11.76, 5.5], [-0.001, -5.966, 5.5], [-0.001, -0.172, 5.5], [-3.034, -11.76, 5.5], [3.031, -5.966, 5.5], [-6.066, -5.966, 5.5], [0.002, -14.27, 5.521], [-3.031, -8.475, 5.521], [-3.031, -2.681, 5.521], [0.002, -8.475, 5.521], [0.002, -2.681, 5.521], [-3.031, -14.27, 5.521], [3.034, -8.475, 5.521], [-6.063, -8.475, 5.521], [1.515, -13.012, 5.765], [-1.517, -7.218, 5.765], [-1.517, -1.424, 5.765], [1.515, -7.218, 5.765], [-7.582, -7.218, 5.765], [-1.517, -13.012, 5.765], [-4.549, -13.012, 5.765], [-4.549, -7.218, 5.765], [-6.063, -4.329, 6.404], [-3.031, -10.123, 6.404], [-3.031, -4.329, 6.404], [0.001, -10.123, 6.404], [0.001, -4.329, 6.404], [-3.031, -15.917, 6.404], [3.033, -10.123, 6.404], [-6.063, -10.123, 6.404], [-4.548, -4.338, 7.475], [-1.515, -10.132, 7.475], [-1.515, -4.338, 7.475], [1.517, -10.132, 7.475], [1.517, -4.338, 7.475], [-1.515, -15.926, 7.475], [4.549, -10.132, 7.475], [-4.548, -10.132, 7.475], [1.517, -12.98, 7.658], [-1.515, -7.186, 7.658], [-1.515, -1.391, 7.658], [1.517, -7.186, 7.658], [-7.58, -7.186, 7.658], [-1.515, -12.98, 7.658], [-4.548, -12.98, 7.658], [-4.548, -7.186, 7.658], [0.001, -13.016, 8.669], [-3.032, -7.222, 8.669], [3.033, -13.016, 8.669], [0.001, -7.222, 8.669], [0.001, -1.428, 8.669], [-3.032, -13.016, 8.669], [3.033, -7.222, 8.669], [-6.064, -7.222, 8.669], [-4.548, -4.239, 9.451], [-1.516, -10.033, 9.451], [-1.516, -4.239, 9.451], [1.516, -10.033, 9.451], [1.516, -4.239, 9.451], [-1.516, -15.827, 9.451], [4.548, -10.033, 9.451], [-4.548, -10.033, 9.451], [0.0, -14.619, 9.529], [-3.032, -8.825, 9.529], [-3.032, -3.031, 9.529], [0.0, -8.825, 9.529], [0.0, -3.031, 9.529], [-3.032, -14.619, 9.529], [3.032, -8.825, 9.529], [-6.064, -8.825, 9.529], [-6.064, -5.636, 9.618], [-3.032, -11.43, 9.618], [-3.032, -5.636, 9.618], [0.0, -11.43, 9.618], [0.0, -5.636, 9.618], [-3.032, -17.225, 9.618], [3.032, -11.43, 9.618], [-6.064, -11.43, 9.618], [-4.543, -4.467, 11.444], [-1.512, -10.262, 11.444], [-1.52, -4.461, 11.451], [1.524, -10.255, 11.451], [1.521, -4.465, 11.453], [-1.51, -16.057, 11.449], [4.543, -10.253, 11.462], [-4.549, -10.261, 11.454], [1.523, -12.847, 11.513], [-1.516, -7.05, 11.515], [-1.519, -1.257, 11.529], [1.524, -7.06, 11.526], [-7.573, -7.064, 11.53], [-1.508, -12.851, 11.515], [-4.551, -12.859, 11.545], [-4.546, -7.061, 11.522], [0.005, -11.644, 11.624], [-3.034, -5.851, 11.624], [3.032, -11.636, 11.626], [0.004, -5.85, 11.619], [0.006, -0.06, 11.619], [-3.029, -11.653, 11.621], [3.036, -5.851, 11.626], [-6.059, -5.856, 11.626], [1.532, -14.454, 12.376], [-1.516, -8.659, 12.373], [-1.52, -2.862, 12.398], [1.543, -8.66, 12.405], [-7.57, -8.666, 12.414], [-1.513, -14.455, 12.387], [-4.56, -14.458, 12.438], [-4.554, -8.662, 12.406], [0.018, -14.471, 13.402], [-3.024, -8.676, 13.413], [-3.036, -2.895, 13.438], [0.005, -8.705, 13.397], [-0.004, -2.915, 13.421], [-3.019, -14.482, 13.425], [3.025, -8.703, 13.49], [-6.058, -8.688, 13.454], [-6.041, -5.748, 13.573], [-3.007, -11.533, 13.558], [-3.04, -5.732, 13.573], [0.012, -11.541, 13.573], [-0.003, -5.757, 13.557], [-3.014, -17.35, 13.55], [3.014, -11.547, 13.58], [-6.066, -11.56, 13.574], [-4.542, -5.763, 14.646], [-1.505, -11.553, 14.623], [-1.516, -5.752, 14.601], [1.511, -11.555, 14.643], [1.51, -5.786, 14.614], [-7.567, -5.78, 14.608], [4.561, -11.555, 14.585], [-4.531, -11.567, 14.597], [0.004, -14.466, 15.296], [-3.031, -8.663, 15.321], [-3.025, -2.858, 15.353], [-0.005, -8.664, 15.284], [0.012, -2.875, 15.327], [-3.012, -14.468, 15.341], [3.054, -8.667, 15.442], [-6.057, -8.694, 15.388], [1.503, -13.165, 15.601], [-1.509, -7.393, 15.468], [-1.5, -1.617, 15.44], [1.481, -7.41, 15.533], [-7.571, -7.398, 15.524], [-1.484, -13.196, 15.496], [-4.497, -13.175, 15.514], [-4.528, -7.386, 15.562], [-4.54, -4.12, 15.559], [-1.503, -9.92, 15.542], [-1.525, -4.174, 15.604], [1.461, -9.969, 15.629], [1.483, -4.162, 15.507], [-1.488, -15.734, 15.492], [4.59, -9.96, 15.517], [-4.509, -9.948, 15.504], [-0.483, -18.943, 18.087], [0.073, -23.766, 18.167], [0.528, -28.613, 18.154], [-4.879, -21.852, 17.899], [-4.547, -26.714, 18.039], [4.997, -25.729, 18.139], [-2.837, -17.995, 18.17], [-2.304, -22.794, 18.142], [-1.842, -27.643, 17.929], [-7.349, -20.937, 18.074], [2.227, -19.919, 18.141], [2.669, -24.755, 18.097], [-2.583, -20.367, 18.188], [-2.049, -25.174, 18.089], [-1.594, -30.087, 17.959], [1.998, -17.502, 18.134], [2.438, -22.311, 18.12], [2.924, -27.147, 18.132], [-0.561, -16.517, 18.091], [-0.059, -21.332, 18.074], [0.404, -26.18, 18.09], [-5.123, -19.424, 18.075], [-4.581, -24.273, 18.073], [4.986, -23.307, 18.082], [0.9, -16.391, 20.234], [1.383, -21.223, 20.253], [1.881, -26.053, 20.259], [-3.677, -19.294, 20.261], [-3.134, -24.125, 20.228], [-2.57, -28.944, 20.16], [-1.658, -15.435, 20.258], [-1.132, -20.263, 20.266], [-0.632, -25.091, 20.268], [-6.217, -18.343, 20.223], [-5.678, -23.156, 20.206], [3.918, -22.187, 20.233], [-1.388, -17.837, 20.245], [-0.879, -22.662, 20.254], [-0.402, -27.499, 20.238], [-5.949, -20.756, 20.191], [3.669, -19.77, 20.236], [4.162, -24.591, 20.252], [0.608, -13.981, 20.176], [1.116, -18.808, 20.226], [1.647, -23.636, 20.24], [-3.946, -16.88, 20.24], [-3.453, -21.715, 20.221], [-2.921, -26.546, 20.156], [-2.446, -16.727, 22.378], [-1.94, -21.556, 22.378], [-1.435, -26.384, 22.378], [-6.994, -19.624, 22.378], [2.608, -18.659, 22.378], [3.113, -23.487, 22.378], [0.081, -17.693, 22.378], [0.587, -22.522, 22.378], [1.092, -27.35, 22.378], [-4.467, -20.59, 22.378], [-3.962, -25.419, 22.378], [5.64, -24.453, 22.378], [-0.172, -15.279, 22.378], [0.334, -20.107, 22.378], [0.839, -24.936, 22.378], [-4.72, -18.176, 22.378], [-4.214, -23.004, 22.378], [-3.709, -27.833, 22.378], [-2.193, -19.142, 22.378], [-1.688, -23.97, 22.378], [-1.182, -28.799, 22.378], [-6.741, -22.039, 22.378], [2.861, -21.073, 22.378], [3.366, -25.902, 22.378], [-0.593, -18.981, 24.523], [-0.087, -23.809, 24.523], [0.418, -28.638, 24.523], [-5.141, -21.878, 24.523], [-4.636, -26.706, 24.523], [4.966, -25.741, 24.523], [-3.12, -18.015, 24.523], [-2.614, -22.843, 24.523], [-2.109, -27.672, 24.523], [-7.668, -20.912, 24.523], [1.934, -19.946, 24.523], [2.44, -24.775, 24.523], [-2.867, -20.429, 24.523], [-2.362, -25.258, 24.523], [-1.856, -30.086, 24.523], [1.682, -17.532, 24.523], [2.187, -22.361, 24.523], [2.692, -27.189, 24.523], [-0.845, -16.566, 24.523], [-0.34, -21.395, 24.523], [0.165, -26.223, 24.523], [-5.394, -19.464, 24.523], [-4.888, -24.292, 24.523], [4.714, -23.326, 24.523]]}, "run_times": ["search of a film's placings with PET-MAD (256 atoms): 234 s on 16 vCPUs (AMD EPYC).", "r²SCAN+rVV10 relaxation of a slab (256 atoms): 652 s on 60 vCPUs (AMD EPYC).", "r²SCAN+rVV10 relaxation of a slab, 4 runs (96 to 160 atoms): 142 to 369 s each on 16 vCPUs (AMD EPYC).", "r²SCAN+rVV10 levels of a slab (256 atoms): 425 s on 60 vCPUs (Intel Xeon)."]}